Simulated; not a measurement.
{"formula": "BaCaCuSb2", "space_group": "Cmc2_1", "property": "plasma frequency and Fermi velocity", "method": {"name": "r²SCAN+rVV10", "program": "The DFT code and BoltzTraP2 26.3.1", "known_error": "In our tests on 28 metals, its plasma frequencies missed the measured ones by 13% in the median and were mostly too high, most of all in the magnets Fe and FeSn, at 1.7 and 2.6 times the measured."}, "notes": ["BoltzTraP2 interpolated the bands from 318 irreducible k-points. The sums over the Fermi surface are at 300 K, without spin–orbit coupling. The plasma frequency is Drude's, unscreened. All electrons are taken to have one mean free path λ, which isn't calculated. Correlations that make electrons heavier are left out."], "values": {"plasma_frequency_eV": 2.4, "rms_fermi_velocity_1e5_m_per_s": 3.53, "resistivity_times_mean_free_path_1e-16_ohm_m2": 31.7, "lowest_plasma_frequency_eV": 1.59, "highest_plasma_frequency_eV": 2.91, "resistivity_times_mean_free_path_along_best_axis_1e-16_ohm_m2": 23.0, "resistivity_times_mean_free_path_along_worst_axis_1e-16_ohm_m2": 69.4}, "structure": {"cell": {"a": 4.635, "b": 17.874, "c": 7.236}, "sites": [["Ba", "4a", 0, 0.207, 0], ["Ca", "4a", 0, 0.0131, 0.2617], ["Cu", "4a", 0, 0.4159, 0.1162], ["Sb", "4a", 0, 0.1497, 0.5297], ["Sb", "4a", 0, 0.441, 0.4859]], "relaxed_in": "r²SCAN+rVV10", "starting_structure": "a calculated one from the Open Quantum Materials Database"}, "ground_state": {"method": "r²SCAN+rVV10", "program": "dft", "energy_above_hull_meV_per_atom": 87, "magnetic_order": "none"}, "notes_on_the_results": {"notes": ["The plasma frequency is 2.91 eV along a, 2.52 along c and 1.59 along b, with a root mean square of 2.40. On their own k-mesh, these sums have 0.53 states per eV and atom at the Fermi level.", "The resistivity times λ is 23.0 × 10⁻¹⁶ Ω m² along a, 27.2 along c and 69.4 along b, with a harmonic mean of 31.7."]}, "run_times": {"this_property": ["r²SCAN+rVV10 single point with band energies, 5 runs (10 atoms, 162 k-points): from 10 s (bands at 51 k-points) to 57 s (bands at 320 k-points) on 16 vCPUs, summing to 2.7 min.", "BoltzTraP2, band interpolation and Boltzmann transport, 3 runs (10 atoms, 6 bands): from 3 s (51 irreducible k-points) to 4 s (136 irreducible k-points) on 4 vCPUs (Intel Xeon), summing to 10 s.", "Together these used 44 vCPU-minutes."]}}